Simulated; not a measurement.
{"formula": "K2AgCaBr5", "space_group": "Cmc2_1", "property": "lattice thermal conductivity", "of": {"temperature_K": 300}, "method": {"name": "the phonons' Boltzmann equation with three-phonon, four-phonon and isotope scattering, and wave-like tunnelling between branches, on forces from r²SCAN+rVV10", "program": "The DFT code, phono3py 4.13 and FourPhonon 1.3, with our own scripts for the force constants", "known_error": "In our tests near 300 K, some in PBEsol, crystals that were too anharmonic for this method or had imaginary modes came out at 0.3 to 4 times the measured value."}, "notes": ["The crystal is taken as perfectly ordered, and any mixing of its elements on one kind of site, as in a solid solution, would usually lower the conductivity, and greatly if their masses differ widely.", "An element's sites are numbered in the order in which the structure lists them.", "Wavevectors q are in the reciprocal axes of the conventional cell.", "The remaining notes are on the crystal's structure and ground state.", "r²SCAN+rVV10 puts Cu's and Ag's filled d levels too high, so such a compound's gap is typically 1 to 2 eV too narrow, and can close."], "caution": "Some of these results are doubtful; see the notes after them.", "structure": {"cell": {"a": 4.329, "b": 18.586, "c": 13.65}, "sites": [["K", "4a", 0, 0.1088, 0], ["K", "4a", 0, 0.1293, 0.375], ["Ag", "4a", 0, 0.4762, 0.2333], ["Ca", "4a", 0, 0.2068, 0.6727], ["Br", "4a", 0, 0.055, 0.6303], ["Br", "4a", 0, 0.2851, 0.0289], ["Br", "4a", 0, 0.3059, 0.3154], ["Br", "4a", 0, 0.3609, 0.6844], ["Br", "4a", 0, 0.4953, 0.9184]], "relaxed_in": "r²SCAN+rVV10", "starting_structure": "a calculated one from the Alexandria database"}, "values": {"conductivity_W_per_m_K": null}, "ground_state": {"method": "r²SCAN+rVV10", "program": "dft", "energy_above_hull_meV_per_atom": 7, "magnetic_order": "none"}, "notes_on_the_results": {"notes": ["The conductivity isn't settled, since in displacements as large as thermal motion's at 300 K the cubic forces are 31.0% of the harmonic ones, and we trust force constants of the lattice at rest only up to 30%. The fitted force constants give no imaginary phonon.", "Its phonons' widths are on average 18.9% of their frequencies, counting none as over 100%, where we trust this perturbation theory only up to 8%. Without four-phonon scattering, whose calculated rates are unsure once they are so high, the mean width would be 7.7%. The solution itself came to 0.29 W/(m K), as a mean over directions. That and the figures below may be far off, and count as no values. In our tests, crystals that were too anharmonic mostly came out at 0.4 to 0.9 times their measured conductivities, but CuI at 4 times. The force constants were fitted to the forces in 78 randomly displaced supercells, with Born charges found by perturbation theory with r²SCAN.", "By direction, the solution came to 0.39 W/(m K) along a, 0.23 along b and 0.24 along c.", "The heat capacity is 1.32 MJ/(m³ K). In displacements as large as classical thermal motion's, the cubic forces are 31% of the harmonic ones. The strongest bonds set that figure, which says little of a loosely held atom. Over all the modes, most of which carry little heat, the phonons' widths are on average 18.9% of their frequencies, and would be 7.7% without four-phonon scattering. Four-phonon collisions make 38% of the scattering of those that carry the heat.", "Half of the heat is carried by phonons below 66 cm⁻¹, and nine tenths below 206, in a spectrum that reaches 234. Half is carried by free paths of over 0.78 nm, in modes that hold 6.8% of the heat capacity. Half is carried by phonons that are faster than 0.94 km/s, and half by those that live longer than 0.79 ps. These medians follow whichever modes still carry the heat, so more scattering can raise them.", "By frequency, in steps of 25 cm⁻¹ from zero, the shares of the heat are 19, 16, 21, 8, 4, 3, 4, 11 and 13%, with 1% above 225. By branch, counted from the lowest at each wavevector, the first 6 carry 5, 9, 3, 2, 3 and 2%, and the other 48 together 76%.", "These are the 8 modes with the largest shares of the heat on this mesh of 390 wavevectors, each with its number of equivalent wavevectors, its frequency, speed and lifetime, and their joint share: branch 2 at q = (0, 0, 1/5), ×2, 7 cm⁻¹, 1.5 km/s, 25 ps, 3.3%; branch 1 at q = (0, 1/3, 0), ×2, 9 cm⁻¹, 1.4 km/s, 12 ps, 1.8%; branch 3 at q = (0, 0, 1/5), ×2, 13 cm⁻¹, 2.5 km/s, 4.2 ps, 1.6%; branch 2 at q = (1/13, 0, 0), ×2, 9 cm⁻¹, 1.4 km/s, 9.7 ps, 1.5%; branch 1 at q = (0, 0, 1/5), ×2, 7 cm⁻¹, 1.4 km/s, 11 ps, 1.4%; branch 2 at q = (0, 1/3, 0), ×2, 9 cm⁻¹, 1.4 km/s, 8.5 ps, 1.3%; branch 1 at q = (0, 1/3, 1/5), ×4, 11 cm⁻¹, 1.3 km/s, 4.5 ps, 0.9%; branch 50 at q = (1/13, 1/3, 1/5), ×8, 182 cm⁻¹, 2.8 km/s, 0.62 ps, 0.8%. The modes nearest Γ also stand for the longer waves that the mesh misses, so their shares, and those of the lowest frequencies, depend on the mesh. The four-phonon rates are sampled at random, so the lifetime and share of a mode that is scattered mostly that way can be far off.", "It would be 40% higher without four-phonon scattering, the same with one isotope of each element, and the same by relaxation times, which treat every collision as resisting the flow. Tunnelling between modes gives 65% of it, or 0.18 W/(m K), which is left out of the shares of the heat above. In grains of 100 nm, whose walls scatter every phonon, it is 0.28 W/(m K), or 97% as much. That includes 0.18 W/(m K) of tunnelling, which was calculated again with the walls' scattering added to the modes' widths. Of the heat in those grains, tunnelling aside, half is carried below 68 cm⁻¹ and nine tenths below 207, and the lowest three branches carry 15%. With tunnelling, the conductivity within such a grain is 0.39 W/(m K) along a, 0.22 along b and 0.24 along c. Tunnelling isn't calculated again for the mean values without four-phonon scattering and with one isotope of each element, but is held at 0.18 W/(m K).", "By the fitted force constants, the lowest optical mode at Γ is 18 cm⁻¹, moving the atoms mostly along b, with 92% of its kinetic energy on Ag; and the lowest mode of the waves that double the cell, at q = (0, 0, 1/2), is 16 cm⁻¹, moving the atoms mostly along a, with 52% of its kinetic energy on Br (19% on Br1 and 11% on Br5) and 37% on Ag. Under 40 cm⁻¹ the fit can be off by tens of cm⁻¹, and can hide a weak instability. A mode can be low because its atoms are heavy, so these shares needn't show which atom is held most loosely.", "At 300 K its phonons are strongly damped. Heat then also shifts their frequencies, which is left out, and can change the value by a third or more.", "A separate calculation of its harmonic spectrum, by frozen waves, found no imaginary mode at its own wavevectors.", "The remaining notes are on the crystal's structure and ground state.", "The crystal's relaxation moved far from the starting structure."]}, "run_times": {"this_property": ["Drawing of randomly displaced supercells: 2 s on 4 vCPUs (AMD EPYC).", "r²SCAN+rVV10 single point, 82 runs: from 8 s (54 atoms, 2 k-points) to 57 s (90 atoms, 6 k-points) on 16 vCPUs (Intel Xeon), summing to 28 min.", "r²SCAN DFPT permittivity and Born charges with their ground state (18 atoms, 20 k-points, further k-points of its own for the field's response): 49 s on 16 vCPUs (Intel Xeon).", "phono3py and FourPhonon, phonon Boltzmann transport with three-phonon scattering and randomly sampled four-phonon processes, after a fit of force constants to given forces (18 atoms, 390 three-phonon q-points): 8.0 min on 16 vCPUs (Intel Xeon).", "Together these used 9.9 vCPU-hours."]}}